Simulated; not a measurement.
{"formula": "V3Mo3Sb2", "space_group": "R32", "property": "surface energy and work function", "of": {"face": "(0 1 -1 2)", "termination": "Sb, with VMo at 0.83 Å beneath it as cut"}, "method": {"name": "r²SCAN on a slab", "program": "dft", "known_error": "In our r²SCAN tests, work functions were 0.2 eV too low on average and up to 0.7 (37 faces of 16 crystals), and five elements' mean surface energies within 21% of measurement; compounds' are untested."}, "notes": ["The surface stress is rough: in our test on one face of a metal, it went from 0.8 to 1.9 N/m with the mesh and the thickness.", "The cut parts a slightly buckled plane of atoms, and a face that ends in the whole plane can have very different values.", "The cut breaks 22.7 Mo–Sb (2.79 to 2.83 Å), 17.0 V–Mo (2.50 to 3.08 Å), 11.3 V–Sb (2.79 Å), 5.7 Mo–Mo (3.07 Å) and 5.7 V–V (3.04 Å) bonds per nm², for the two new faces together.", "The slab is bare and stoichiometric. A learned potential (PET-OMat) chose its cut and starting positions, from which r²SCAN relaxed it. A reconstruction may have been missed, and no other thickness was tried.", "The values leave out spin–orbit coupling."], "structure": {"cell": {"a": 7.067, "c": 8.635}, "sites": [["V", "9d", 0.2537, 0, 0], ["Mo", "9e", 0.7528, 0, 0.5], ["Sb", "6c", 0, 0, 0.2422]], "relaxed_in": "r²SCAN", "starting_structure": "a guess, made by putting other elements into another crystal's structure, and relaxing or resizing it with learned potentials", "slab": {"atoms": 24, "thickness_A": 10.6, "surface_cell": {"a": 4.99, "b": 7.07, "gamma": 90.0}}}, "values": {"surface_energy_J_per_m2": 2.05, "work_function_eV": 4.42, "tensile_surface_stress_averaged_over_directions_N_per_m": 4.2, "outer_atoms_move_out_from_slab_middle_A": {"Sb": 0.08}}, "ground_state": {"method": "r²SCAN", "program": "dft", "energy_above_hull_meV_per_atom": 35, "magnetic_order": "none"}, "run_times": {"this_property": ["The learned potential PET-OMat, first guess at the structure, which DFT may not use (8 atoms): 7 s on 4 vCPUs (AMD EPYC).", "The learned potential PET-OMat, screening and relaxations of candidate slabs, 3 runs (at most 112 atoms): from 46 s (1 face) to 3.5 min (12 faces) on 16 vCPUs (AMD EPYC), summing to 5.0 min.", "r²SCAN relaxation in a fixed cell, 5 runs (cell with vacuum): from 52 s (24 atoms, 48 k-points, 8 steps) to 2.5 min (48 atoms, 36 k-points, 6 steps) on 16 vCPUs, summing to 8.3 min.", "r²SCAN single point, 8 runs: from 51 s (8 atoms, 1,672 k-points) to 2.9 min (48 atoms, 64 k-points, cell with vacuum) on 16 vCPUs (Intel Xeon), summing to 12 min.", "r²SCAN single point (8 atoms, 1,573 k-points): 95 s on 4 vCPUs (Intel Xeon).", "Together these used 6.8 vCPU-hours.", "These runs were for 5 cuts of its faces together."]}}